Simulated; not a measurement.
{"material": "amorphous Si₀.₅Y₀.₅O₁.₅N₀.₁₇ on 4H-SiC", "family": "amorphous insulators on GaN and silicon carbide", "design": {"channel": "4H-SiC", "host": "Si", "guest": "Y", "share": 0.5, "nitrogen": 0.1}, "what": "one periodic stack of amorphous Si₀.₅Y₀.₅O₁.₅N₀.₁₇ and 4H-SiC(0001), with two interfaces", "formula": "Y19C120H24N7O68Si139", "method": "Quenched from the melt with the learned potential PET-MAD, and partly relaxed in r²SCAN with the channel's inner planes held. The barriers use this stack's line-up, HSE06 edges for the channel, and dielectric-dependent PBE0 edges for the vibrating glass. The channel is two mirrored halves, whose backs are capped with hydrogen and face each other across a gap.", "check_against_measurements": {"summary": "Barriers for holes were compared with 18 photoemission values from three groups, mostly of simple oxides on GaN. A change of insulator within one group's values was 0.63 eV off, against 1.03 eV for predicting no change, but among the metal oxides alone it was hardly better than predicting no change. Barriers for electrons failed the same check (1.6 eV off, no better than no change), and oxynitrides, the interface's own dipole and the other properties are unchecked.", "properties": {"barrier for holes": {"bar": "missed, with an error in a change of 0.63 eV, where 0.5 was allowed and predicting no change gives 1.03", "least_change_taken_as_resolved": "0.65 eV"}}, "failed": {"barrier for electrons": "an error in a change of 1.63 eV, against a bar of 0.50 and 1.60 for predicting no change"}}, "known_limit": "Against 12 measured cases on GaN and SiC, ten of this method's conduction edges were within about 0.8 eV, as often high as low. MgO's was about 3 eV too low, and that of an oxide of Al and Ti 1.5 eV too high. So a change in the barrier for electrons between insulators was no better than predicting none.", "caveats": ["By our own rule, a cell is partly crystallised if its cations' strongest Bragg peak is over half a perfect crystal's. Glassy ones have 0.15 to 0.4 of it, and some lie between.", "The hybrid's gaps of these glasses can miss those of real films by about 2 eV either way. Silica's is 9.9 eV against a measured 8.9 (Afanas'ev and Stesmans, 2000), and MgO's barriers on GaN are 2.3 eV for holes and 0.1 for electrons, against a measured 1.2 and 2.8 (Supardan and colleagues, 2019)."], "against_photoemission": "This very pair wasn't compared. In the check's SiO₂ on 4H-SiC, the insulator's conduction edge over the channel's valence edge is 0.13 eV above one group's measured value, and the barrier for holes is 0.88 eV above one group's measured value. Nitrogen moves the valence edge, and this design may miss by another amount.", "quench_ps": 13.8, "partly_crystallised": false, "strongest_bragg_peak_of_the_cations": 0.199, "barriers_ev": {"electrons": 1.999, "holes": 1.369}, "r2scan_gap_at_one_k_point_ev": 2.944, "largest_force_left_ev_angstrom": 0.074, "structure_from_learned_potential": {"lattice_angstrom": [[9.228, 5.328, 0.0], [-9.228, 5.328, 0.0], [0.0, 0.0, 45.476]], "sites_fractional": [["Si", 0.9991, 0.5036, 0.6025], ["Si", 0.1636, 0.8347, 0.6025], ["Si", 0.0002, 0.0042, 0.6011], ["Si", 0.1629, 0.3321, 0.6046], ["Si", 0.3331, 0.669, 0.6002], ["Si", 0.3356, 0.1713, 0.6039], ["Si", 0.4969, 0.4995, 0.605], ["Si", 0.6643, 0.8355, 0.6018], ["Si", 0.4981, 0.9997, 0.6019], ["Si", 0.6696, 0.3344, 0.6025], ["Si", 0.8325, 0.6668, 0.6017], ["Si", 0.8298, 0.1674, 0.6009], ["C", 0.1662, 0.6691, 0.5885], ["C", 0.3315, 0.0015, 0.5899], ["C", 0.1686, 0.1699, 0.5888], ["C", 0.3309, 0.4989, 0.5901], ["C", 0.499, 0.8347, 0.5872], ["C", 0.5016, 0.3368, 0.5896], ["C", 0.6639, 0.6665, 0.5903], ["C", 0.8315, 0.0004, 0.5881], ["C", 0.6636, 0.1655, 0.5884], ["C", 0.8337, 0.5014, 0.588], ["C", 0.9986, 0.8357, 0.5885], ["C", 0.999, 0.336, 0.5892], ["Si", 0.1664, 0.6671, 0.547], ["Si", 0.3328, 0.0003, 0.5476], ["Si", 0.1675, 0.1677, 0.5474], ["Si", 0.3327, 0.4989, 0.5477], ["Si", 0.5, 0.8338, 0.5464], ["Si", 0.5001, 0.3343, 0.5478], ["Si", 0.6658, 0.666, 0.5477], ["Si", 0.8329, 0.9998, 0.5468], ["Si", 0.6659, 0.1664, 0.547], ["Si", 0.8333, 0.5, 0.547], ["Si", 0.9999, 0.8339, 0.547], ["Si", 0.0002, 0.3342, 0.5474], ["C", 0.1667, 0.5, 0.5335], ["C", 0.3333, 0.8333, 0.5335], ["C", 0.1667, 1.0, 0.5335], ["C", 0.3333, 0.3333, 0.5335], ["C", 0.5, 0.6667, 0.5335], ["C", 0.5, 0.1667, 0.5335], ["C", 0.6667, 0.5, 0.5335], ["C", 0.8333, 0.8333, 0.5335], ["C", 0.6667, 1.0, 0.5335], ["C", 0.8333, 0.3333, 0.5335], ["C", 0.0, 0.6667, 0.5335], ["C", 0.0, 0.1667, 0.5335], ["Si", 0.1667, 0.5, 0.4919], ["Si", 0.3333, 0.8333, 0.4919], ["Si", 0.1667, 1.0, 0.4919], ["Si", 0.3333, 0.3333, 0.4919], ["Si", 0.5, 0.6667, 0.4919], ["Si", 0.5, 0.1667, 0.4919], ["Si", 0.6667, 0.5, 0.4919], ["Si", 0.8333, 0.8333, 0.4919], ["Si", 0.6667, 1.0, 0.4919], ["Si", 0.8333, 0.3333, 0.4919], ["Si", 0.0, 0.6667, 0.4919], ["Si", 0.0, 0.1667, 0.4919], ["C", 0.1667, 0.6667, 0.478], ["C", 0.3333, 0.0, 0.478], ["C", 0.1667, 0.1667, 0.478], ["C", 0.3333, 0.5, 0.478], ["C", 0.5, 0.8333, 0.478], ["C", 0.5, 0.3333, 0.478], ["C", 0.6667, 0.6667, 0.478], ["C", 0.8333, 0.0, 0.478], ["C", 0.6667, 0.1667, 0.478], ["C", 0.8333, 0.5, 0.478], ["C", 0.0, 0.8333, 0.478], ["C", 0.0, 0.3333, 0.478], ["Si", 0.1667, 0.6667, 0.4365], ["Si", 0.3333, 0.0, 0.4365], ["Si", 0.1667, 0.1667, 0.4365], ["Si", 0.3333, 0.5, 0.4365], ["Si", 0.5, 0.8333, 0.4365], ["Si", 0.5, 0.3333, 0.4365], ["Si", 0.6667, 0.6667, 0.4365], ["Si", 0.8333, 0.0, 0.4365], ["Si", 0.6667, 0.1667, 0.4365], ["Si", 0.8333, 0.5, 0.4365], ["Si", 0.0, 0.8333, 0.4365], ["Si", 0.0, 0.3333, 0.4365], ["C", 1.0, 0.5, 0.4228], ["C", 0.1667, 0.8333, 0.4228], ["C", 0.0, 0.0, 0.4228], ["C", 0.1667, 0.3333, 0.4228], ["C", 0.3333, 0.6667, 0.4228], ["C", 0.3333, 0.1667, 0.4228], ["C", 0.5, 0.5, 0.4228], ["C", 0.6667, 0.8333, 0.4228], ["C", 0.5, 1.0, 0.4228], ["C", 0.6667, 0.3333, 0.4228], ["C", 0.8333, 0.6667, 0.4228], ["C", 0.8333, 0.1667, 0.4228], ["Si", 1.0, 0.5, 0.3811], ["Si", 0.1667, 0.8333, 0.3811], ["Si", 0.0, 0.0, 0.3811], ["Si", 0.1667, 0.3333, 0.3811], ["Si", 0.3333, 0.6667, 0.3811], ["Si", 0.3333, 0.1667, 0.3811], ["Si", 0.5, 0.5, 0.3811], ["Si", 0.6667, 0.8333, 0.3811], ["Si", 0.5, 1.0, 0.3811], ["Si", 0.6667, 0.3333, 0.3811], ["Si", 0.8333, 0.6667, 0.3811], ["Si", 0.8333, 0.1667, 0.3811], ["C", 0.1667, 0.6667, 0.3673], ["C", 0.3333, 0.0, 0.3673], ["C", 0.1667, 0.1667, 0.3673], ["C", 0.3333, 0.5, 0.3673], ["C", 0.5, 0.8333, 0.3673], ["C", 0.5, 0.3333, 0.3673], ["C", 0.6667, 0.6667, 0.3673], ["C", 0.8333, 0.0, 0.3673], ["C", 0.6667, 0.1667, 0.3673], ["C", 0.8333, 0.5, 0.3673], ["C", 0.0, 0.8333, 0.3673], ["C", 0.0, 0.3333, 0.3673], ["H", 0.1667, 0.6667, 0.3437], ["H", 0.3333, 0.0, 0.3437], ["H", 0.1667, 0.1667, 0.3437], ["H", 0.3333, 0.5, 0.3437], ["H", 0.5, 0.8333, 0.3437], ["H", 0.5, 0.3333, 0.3437], ["H", 0.6667, 0.6667, 0.3437], ["H", 0.8333, 0.0, 0.3437], ["H", 0.6667, 0.1667, 0.3437], ["H", 0.8333, 0.5, 0.3437], ["H", 0.0, 0.8333, 0.3437], ["H", 0.0, 0.3333, 0.3437], ["Si", 0.9984, 0.5028, 0.0017], ["Si", 0.1676, 0.8362, 0.9983], ["Si", 0.9991, 0.006, 0.0008], ["Si", 0.1645, 0.3349, 0.0016], ["Si", 0.3383, 0.6678, 0.9999], ["Si", 0.3289, 0.1671, 1.0], ["Si", 0.499, 0.4989, 0.9989], ["Si", 0.6619, 0.8345, 0.9996], ["Si", 0.5006, 0.0071, 0.9989], ["Si", 0.6687, 0.34, 0.0001], ["Si", 0.8317, 0.6698, 0.0014], ["Si", 0.8315, 0.1691, 0.0018], ["C", 0.1691, 0.669, 0.0125], ["C", 0.3321, 0.0011, 0.0132], ["C", 0.1648, 0.1688, 0.0149], ["C", 0.3333, 0.5004, 0.0137], ["C", 0.4989, 0.838, 0.0135], ["C", 0.4996, 0.3332, 0.0134], ["C", 0.6643, 0.6688, 0.0134], ["C", 0.8302, 0.0001, 0.0139], ["C", 0.6665, 0.1717, 0.0134], ["C", 0.8331, 0.5036, 0.0151], ["C", 0.001, 0.8381, 0.0127], ["C", 0.9984, 0.3365, 0.0149], ["Si", 0.1676, 0.6675, 0.0551], ["Si", 0.3331, 0.9999, 0.055], ["Si", 0.1665, 0.1669, 0.0559], ["Si", 0.3335, 0.5, 0.0554], ["Si", 0.4996, 0.8343, 0.0553], ["Si", 0.5, 0.3333, 0.0551], ["Si", 0.666, 0.667, 0.0552], ["Si", 0.8326, 0.9994, 0.0556], ["Si", 0.6663, 0.1676, 0.0554], ["Si", 0.8329, 0.5002, 0.0561], ["Si", 0.0006, 0.8347, 0.0551], ["Si", 0.9997, 0.334, 0.0561], ["C", 0.1667, 0.5, 0.0691], ["C", 0.3333, 0.8333, 0.0691], ["C", 0.1667, 1.0, 0.0691], ["C", 0.3333, 0.3333, 0.0691], ["C", 0.5, 0.6667, 0.0691], ["C", 0.5, 0.1667, 0.0691], ["C", 0.6667, 0.5, 0.0691], ["C", 0.8333, 0.8333, 0.0691], ["C", 0.6667, 1.0, 0.0691], ["C", 0.8333, 0.3333, 0.0691], ["C", 0.0, 0.6667, 0.0691], ["C", 0.0, 0.1667, 0.0691], ["Si", 0.1667, 0.5, 0.1107], ["Si", 0.3333, 0.8333, 0.1107], ["Si", 0.1667, 1.0, 0.1107], ["Si", 0.3333, 0.3333, 0.1107], ["Si", 0.5, 0.6667, 0.1107], ["Si", 0.5, 0.1667, 0.1107], ["Si", 0.6667, 0.5, 0.1107], ["Si", 0.8333, 0.8333, 0.1107], ["Si", 0.6667, 1.0, 0.1107], ["Si", 0.8333, 0.3333, 0.1107], ["Si", 0.0, 0.6667, 0.1107], ["Si", 0.0, 0.1667, 0.1107], ["C", 0.1667, 0.6667, 0.1246], ["C", 0.3333, 0.0, 0.1246], ["C", 0.1667, 0.1667, 0.1246], ["C", 0.3333, 0.5, 0.1246], ["C", 0.5, 0.8333, 0.1246], ["C", 0.5, 0.3333, 0.1246], ["C", 0.6667, 0.6667, 0.1246], ["C", 0.8333, 0.0, 0.1246], ["C", 0.6667, 0.1667, 0.1246], ["C", 0.8333, 0.5, 0.1246], ["C", 0.0, 0.8333, 0.1246], ["C", 0.0, 0.3333, 0.1246], ["Si", 0.1667, 0.6667, 0.1661], ["Si", 0.3333, 0.0, 0.1661], ["Si", 0.1667, 0.1667, 0.1661], ["Si", 0.3333, 0.5, 0.1661], ["Si", 0.5, 0.8333, 0.1661], ["Si", 0.5, 0.3333, 0.1661], ["Si", 0.6667, 0.6667, 0.1661], ["Si", 0.8333, 0.0, 0.1661], ["Si", 0.6667, 0.1667, 0.1661], ["Si", 0.8333, 0.5, 0.1661], ["Si", 0.0, 0.8333, 0.1661], ["Si", 0.0, 0.3333, 0.1661], ["C", 1.0, 0.5, 0.1798], ["C", 0.1667, 0.8333, 0.1798], ["C", 0.0, 0.0, 0.1798], ["C", 0.1667, 0.3333, 0.1798], ["C", 0.3333, 0.6667, 0.1798], ["C", 0.3333, 0.1667, 0.1798], ["C", 0.5, 0.5, 0.1798], ["C", 0.6667, 0.8333, 0.1798], ["C", 0.5, 1.0, 0.1798], ["C", 0.6667, 0.3333, 0.1798], ["C", 0.8333, 0.6667, 0.1798], ["C", 0.8333, 0.1667, 0.1798], ["Si", 1.0, 0.5, 0.2215], ["Si", 0.1667, 0.8333, 0.2215], ["Si", 0.0, 0.0, 0.2215], ["Si", 0.1667, 0.3333, 0.2215], ["Si", 0.3333, 0.6667, 0.2215], ["Si", 0.3333, 0.1667, 0.2215], ["Si", 0.5, 0.5, 0.2215], ["Si", 0.6667, 0.8333, 0.2215], ["Si", 0.5, 1.0, 0.2215], ["Si", 0.6667, 0.3333, 0.2215], ["Si", 0.8333, 0.6667, 0.2215], ["Si", 0.8333, 0.1667, 0.2215], ["C", 0.1667, 0.6667, 0.2353], ["C", 0.3333, 0.0, 0.2353], ["C", 0.1667, 0.1667, 0.2353], ["C", 0.3333, 0.5, 0.2353], ["C", 0.5, 0.8333, 0.2353], ["C", 0.5, 0.3333, 0.2353], ["C", 0.6667, 0.6667, 0.2353], ["C", 0.8333, 0.0, 0.2353], ["C", 0.6667, 0.1667, 0.2353], ["C", 0.8333, 0.5, 0.2353], ["C", 0.0, 0.8333, 0.2353], ["C", 0.0, 0.3333, 0.2353], ["H", 0.1667, 0.6667, 0.2589], ["H", 0.3333, 0.0, 0.2589], ["H", 0.1667, 0.1667, 0.2589], ["H", 0.3333, 0.5, 0.2589], ["H", 0.5, 0.8333, 0.2589], ["H", 0.5, 0.3333, 0.2589], ["H", 0.6667, 0.6667, 0.2589], ["H", 0.8333, 0.0, 0.2589], ["H", 0.6667, 0.1667, 0.2589], ["H", 0.8333, 0.5, 0.2589], ["H", 0.0, 0.8333, 0.2589], ["H", 0.0, 0.3333, 0.2589], ["O", 0.3528, 0.6873, 0.6369], ["Y", 0.1577, 0.9931, 0.9288], ["O", 0.4947, 0.9771, 0.6382], ["Y", 0.3184, 0.5163, 0.672], ["O", 0.93, 0.7063, 0.742], ["Si", 0.9937, 0.6698, 0.6526], ["O", 0.7255, 0.8205, 0.8614], ["O", 0.2202, 0.3094, 0.7038], ["O", 0.2372, 0.7781, 0.8496], ["O", 0.5364, 0.9934, 0.8613], ["O", 0.6436, 0.4688, 0.7145], ["O", 0.0453, 0.9494, 0.7085], ["Y", 0.953, 0.5048, 0.7259], ["O", 0.2167, 0.3749, 0.7549], ["O", 0.3459, 0.1788, 0.6396], ["O", 0.1689, 0.4456, 0.8093], ["Y", 0.46, 0.3273, 0.9314], ["Y", 0.1888, 0.1105, 0.6773], ["O", 0.1952, 0.4933, 0.9116], ["O", 0.3212, 0.1341, 0.7641], ["O", 0.1653, 0.8333, 0.9623], ["Y", 0.404, 0.3253, 0.7377], ["N", 0.2419, 0.9065, 0.7965], ["O", 0.4346, 0.2585, 0.8454], ["O", 0.962, 0.2792, 0.7284], ["Y", 0.9395, 0.2884, 0.823], ["O", 0.0561, 0.1442, 0.8232], ["O", 0.1529, 0.8163, 0.901], ["Si", 0.1235, 0.8149, 0.8661], ["O", 0.1078, 0.3063, 0.868], ["O", 0.1548, 0.972, 0.8526], ["N", 0.9796, 0.6699, 0.6887], ["O", 0.0052, 0.5323, 0.6387], ["O", 0.3973, 0.2105, 0.6988], ["Y", 0.0844, 0.9873, 0.7989], ["Si", 0.6426, 0.6181, 0.7243], ["O", 0.3121, 0.1618, 0.9648], ["O", 0.4959, 0.4912, 0.9638], ["O", 0.8495, 0.6655, 0.6377], ["Y", 0.4311, 0.7723, 0.7327], ["O", 0.5596, 0.6809, 0.9146], ["Si", 0.9779, 0.1651, 0.651], ["Y", 0.501, 0.7729, 0.8737], ["O", 0.6422, 0.8303, 0.9637], ["O", 0.4291, 0.5886, 0.846], ["O", 0.1793, 0.5273, 0.7094], ["O", 0.642, 0.8379, 0.6379], ["Y", 0.1599, 0.6668, 0.8013], ["O", 0.8007, 0.1569, 0.7888], ["Y", 0.942, 0.0299, 0.8678], ["Y", 0.7673, 0.6818, 0.8934], ["Y", 0.553, 0.3578, 0.668], ["O", 0.9537, 0.1153, 0.6842], ["O", 0.8461, 0.1689, 0.9658], ["Y", 0.3866, 0.0266, 0.8346], ["O", 0.7742, 0.7604, 0.706], ["O", 0.5188, 0.0612, 0.7852], ["O", 0.9509, 0.9042, 0.9041], ["Si", 0.8455, 0.7476, 0.7682], ["O", 0.0541, 0.5505, 0.7636], ["O", 0.6563, 0.121, 0.9106], ["N", 0.1422, 0.3167, 0.6428], ["O", 0.6919, 0.3687, 0.963], ["Si", 0.2863, 0.4848, 0.7831], ["N", 0.4376, 0.8387, 0.9199], ["O", 0.4056, 0.4443, 0.7941], ["N", 0.6662, 0.6543, 0.7608], ["O", 0.3456, 0.9091, 0.7399], ["O", 0.8373, 0.1623, 0.6369], ["Si", 0.4972, 0.0171, 0.9272], ["O", 0.8207, 0.147, 0.8622], ["Si", 0.1342, 0.3698, 0.724], ["O", 0.8331, 0.654, 0.9655], ["O", 0.9397, 0.5097, 0.8224], ["Si", 0.5059, 0.75, 0.9403], ["Si", 0.8626, 0.6064, 0.8289], ["O", 0.4774, 0.5763, 0.7144], ["Y", 0.6075, 0.672, 0.813], ["N", 0.8943, 0.7382, 0.8032], ["Si", 0.8408, 0.5172, 0.9506], ["Si", 0.4986, 0.8371, 0.6512], ["Y", 0.292, 0.3566, 0.8395], ["Si", 0.1497, 0.3322, 0.9024], ["O", 0.1378, 0.8175, 0.6388], ["O", 0.983, 0.5096, 0.9649], ["O", 0.919, 0.9266, 0.7635], ["Y", 0.1772, 0.6668, 0.9299], ["O", 0.4859, 0.495, 0.6417], ["O", 0.2572, 0.2669, 0.9088], ["O", 0.6766, 0.2767, 0.8601], ["O", 0.9995, 0.0266, 0.6372], ["O", 0.6818, 0.3306, 0.6376], ["O", 0.6472, 0.959, 0.7476], ["Si", 0.9417, 0.7781, 0.7086], ["Si", 0.9902, 0.1777, 0.9523], ["O", 0.586, 0.4287, 0.8918], ["O", 0.5165, 0.0302, 0.9635], ["Si", 0.6482, 0.0122, 0.7826], ["O", 0.8745, 0.5544, 0.9172], ["N", 0.6881, 0.5269, 0.8388], ["Y", 0.8645, 0.0297, 0.7271], ["O", 0.3559, 0.6656, 0.9634], ["O", 0.3995, 0.0877, 0.9172], ["O", 0.1359, 0.317, 0.9658], ["O", 0.0004, 0.0334, 0.9638], ["O", 0.3495, 0.6523, 0.7752], ["Si", 0.5962, 0.3747, 0.8588], ["O", 0.6103, 0.8787, 0.8043], ["Si", 0.3537, 0.9992, 0.7686], ["O", 0.995, 0.1981, 0.9174], ["O", 0.4699, 0.7946, 0.6847], ["O", 0.9512, 0.7001, 0.8596], ["Si", 0.6756, 0.1368, 0.8749]]}, "structure_after_r2scan": {"lattice_angstrom": [[9.228, 5.328, 0.0], [-9.228, 5.328, 0.0], [0.0, 0.0, 45.476]], "sites_fractional": [["Si", 0.9999, 0.5016, 0.6022], ["Si", 0.1643, 0.8329, 0.6026], ["Si", 0.001, 0.0024, 0.6011], ["Si", 0.1636, 0.3307, 0.6046], ["Si", 0.3339, 0.6673, 0.6004], ["Si", 0.3362, 0.1693, 0.6036], ["Si", 0.4982, 0.4977, 0.6049], ["Si", 0.6653, 0.8341, 0.602], ["Si", 0.4986, 0.9972, 0.6025], ["Si", 0.6703, 0.3329, 0.6026], ["Si", 0.8342, 0.6656, 0.6022], ["Si", 0.8314, 0.1661, 0.6013], ["C", 0.1675, 0.6679, 0.5885], ["C", 0.3325, 0.9996, 0.59], ["C", 0.1692, 0.1683, 0.5887], ["C", 0.3319, 0.4978, 0.5901], ["C", 0.4997, 0.8332, 0.5873], ["C", 0.5022, 0.335, 0.5895], ["C", 0.6657, 0.6656, 0.5905], ["C", 0.8322, 0.999, 0.5881], ["C", 0.6644, 0.1637, 0.5888], ["C", 0.834, 0.5002, 0.588], ["C", 0.9994, 0.8344, 0.5886], ["C", 0.9996, 0.3346, 0.5891], ["Si", 0.1667, 0.667, 0.5471], ["Si", 0.3329, 0.9998, 0.5477], ["Si", 0.1676, 0.1675, 0.5475], ["Si", 0.3327, 0.4986, 0.5478], ["Si", 0.5001, 0.8336, 0.5466], ["Si", 0.5003, 0.334, 0.5478], ["Si", 0.6662, 0.6659, 0.5479], ["Si", 0.8328, 0.9995, 0.547], ["Si", 0.666, 0.1659, 0.5473], ["Si", 0.8333, 0.4997, 0.5471], ["Si", 0.0, 0.8337, 0.5471], ["Si", 0.0002, 0.3339, 0.5475], ["C", 0.1667, 0.5, 0.5335], ["C", 0.3333, 0.8333, 0.5335], ["C", 0.1667, 1.0, 0.5335], ["C", 0.3333, 0.3333, 0.5335], ["C", 0.5, 0.6667, 0.5335], ["C", 0.5, 0.1667, 0.5335], ["C", 0.6667, 0.5, 0.5335], ["C", 0.8333, 0.8333, 0.5335], ["C", 0.6667, 1.0, 0.5335], ["C", 0.8333, 0.3333, 0.5335], ["C", 0.0, 0.6667, 0.5335], ["C", 0.0, 0.1667, 0.5335], ["Si", 0.1667, 0.5, 0.4919], ["Si", 0.3333, 0.8333, 0.4919], ["Si", 0.1667, 1.0, 0.4919], ["Si", 0.3333, 0.3333, 0.4919], ["Si", 0.5, 0.6667, 0.4919], ["Si", 0.5, 0.1667, 0.4919], ["Si", 0.6667, 0.5, 0.4919], ["Si", 0.8333, 0.8333, 0.4919], ["Si", 0.6667, 1.0, 0.4919], ["Si", 0.8333, 0.3333, 0.4919], ["Si", 0.0, 0.6667, 0.4919], ["Si", 0.0, 0.1667, 0.4919], ["C", 0.1667, 0.6667, 0.478], ["C", 0.3333, 0.0, 0.478], ["C", 0.1667, 0.1667, 0.478], ["C", 0.3333, 0.5, 0.478], ["C", 0.5, 0.8333, 0.478], ["C", 0.5, 0.3333, 0.478], ["C", 0.6667, 0.6667, 0.478], ["C", 0.8333, 0.0, 0.478], ["C", 0.6667, 0.1667, 0.478], ["C", 0.8333, 0.5, 0.478], ["C", 0.0, 0.8333, 0.478], ["C", 0.0, 0.3333, 0.478], ["Si", 0.1667, 0.6667, 0.4365], ["Si", 0.3333, 0.0, 0.4365], ["Si", 0.1667, 0.1667, 0.4365], ["Si", 0.3333, 0.5, 0.4365], ["Si", 0.5, 0.8333, 0.4365], ["Si", 0.5, 0.3333, 0.4365], ["Si", 0.6667, 0.6667, 0.4365], ["Si", 0.8333, 0.0, 0.4365], ["Si", 0.6667, 0.1667, 0.4365], ["Si", 0.8333, 0.5, 0.4365], ["Si", 0.0, 0.8333, 0.4365], ["Si", 0.0, 0.3333, 0.4365], ["C", 1.0, 0.5, 0.4228], ["C", 0.1667, 0.8333, 0.4228], ["C", 0.0, 0.0, 0.4228], ["C", 0.1667, 0.3333, 0.4228], ["C", 0.3333, 0.6667, 0.4228], ["C", 0.3333, 0.1667, 0.4228], ["C", 0.5, 0.5, 0.4228], ["C", 0.6667, 0.8333, 0.4228], ["C", 0.5, 1.0, 0.4228], ["C", 0.6667, 0.3333, 0.4228], ["C", 0.8333, 0.6667, 0.4228], ["C", 0.8333, 0.1667, 0.4228], ["Si", 1.0, 0.5, 0.3811], ["Si", 0.1667, 0.8333, 0.3811], ["Si", 0.0, 0.0, 0.3811], ["Si", 0.1667, 0.3333, 0.3811], ["Si", 0.3333, 0.6667, 0.3811], ["Si", 0.3333, 0.1667, 0.3811], ["Si", 0.5, 0.5, 0.3811], ["Si", 0.6667, 0.8333, 0.3811], ["Si", 0.5, 1.0, 0.3811], ["Si", 0.6667, 0.3333, 0.3811], ["Si", 0.8333, 0.6667, 0.3811], ["Si", 0.8333, 0.1667, 0.3811], ["C", 0.1667, 0.6667, 0.3673], ["C", 0.3333, 0.0, 0.3673], ["C", 0.1667, 0.1667, 0.3673], ["C", 0.3333, 0.5, 0.3673], ["C", 0.5, 0.8333, 0.3673], ["C", 0.5, 0.3333, 0.3673], ["C", 0.6667, 0.6667, 0.3673], ["C", 0.8333, 0.0, 0.3673], ["C", 0.6667, 0.1667, 0.3673], ["C", 0.8333, 0.5, 0.3673], ["C", 0.0, 0.8333, 0.3673], ["C", 0.0, 0.3333, 0.3673], ["H", 0.1667, 0.6667, 0.3437], ["H", 0.3333, 0.0, 0.3437], ["H", 0.1667, 0.1667, 0.3437], ["H", 0.3333, 0.5, 0.3437], ["H", 0.5, 0.8333, 0.3437], ["H", 0.5, 0.3333, 0.3437], ["H", 0.6667, 0.6667, 0.3437], ["H", 0.8333, 0.0, 0.3437], ["H", 0.6667, 0.1667, 0.3437], ["H", 0.8333, 0.5, 0.3437], ["H", 0.0, 0.8333, 0.3437], ["H", 0.0, 0.3333, 0.3437], ["Si", 0.9987, 0.4999, 0.002], ["Si", 0.168, 0.8335, 0.9986], ["Si", 0.9996, 0.0032, 0.0006], ["Si", 0.1653, 0.3326, 0.0017], ["Si", 0.339, 0.665, 0.0003], ["Si", 0.3286, 0.1646, 0.9993], ["Si", 0.4988, 0.4956, 0.9986], ["Si", 0.6625, 0.8318, 0.9996], ["Si", 0.501, 0.0041, 0.999], ["Si", 0.6686, 0.3365, 0.0001], ["Si", 0.8317, 0.6665, 0.001], ["Si", 0.8329, 0.1667, 0.0011], ["C", 0.1695, 0.6665, 0.0127], ["C", 0.3328, 0.9996, 0.0131], ["C", 0.1653, 0.1665, 0.0149], ["C", 0.3337, 0.4979, 0.0139], ["C", 0.4995, 0.8359, 0.0136], ["C", 0.4994, 0.3303, 0.0132], ["C", 0.6647, 0.6662, 0.0132], ["C", 0.8305, 0.9979, 0.0137], ["C", 0.6678, 0.169, 0.0132], ["C", 0.8332, 0.501, 0.0152], ["C", 0.0007, 0.8352, 0.0126], ["C", 0.9989, 0.3341, 0.0148], ["Si", 0.1678, 0.667, 0.055], ["Si", 0.3332, 0.9998, 0.0548], ["Si", 0.1667, 0.1665, 0.0557], ["Si", 0.3335, 0.4994, 0.0553], ["Si", 0.4997, 0.8339, 0.0551], ["Si", 0.4998, 0.3325, 0.0549], ["Si", 0.666, 0.6664, 0.055], ["Si", 0.8325, 0.999, 0.0554], ["Si", 0.6666, 0.1672, 0.0552], ["Si", 0.8327, 0.4997, 0.056], ["Si", 0.0004, 0.8342, 0.055], ["Si", 0.9997, 0.3335, 0.0559], ["C", 0.1667, 0.5, 0.0691], ["C", 0.3333, 0.8333, 0.0691], ["C", 0.1667, 1.0, 0.0691], ["C", 0.3333, 0.3333, 0.0691], ["C", 0.5, 0.6667, 0.0691], ["C", 0.5, 0.1667, 0.0691], ["C", 0.6667, 0.5, 0.0691], ["C", 0.8333, 0.8333, 0.0691], ["C", 0.6667, 1.0, 0.0691], ["C", 0.8333, 0.3333, 0.0691], ["C", 0.0, 0.6667, 0.0691], ["C", 0.0, 0.1667, 0.0691], ["Si", 0.1667, 0.5, 0.1107], ["Si", 0.3333, 0.8333, 0.1107], ["Si", 0.1667, 1.0, 0.1107], ["Si", 0.3333, 0.3333, 0.1107], ["Si", 0.5, 0.6667, 0.1107], ["Si", 0.5, 0.1667, 0.1107], ["Si", 0.6667, 0.5, 0.1107], ["Si", 0.8333, 0.8333, 0.1107], ["Si", 0.6667, 1.0, 0.1107], ["Si", 0.8333, 0.3333, 0.1107], ["Si", 0.0, 0.6667, 0.1107], ["Si", 0.0, 0.1667, 0.1107], ["C", 0.1667, 0.6667, 0.1246], ["C", 0.3333, 0.0, 0.1246], ["C", 0.1667, 0.1667, 0.1246], ["C", 0.3333, 0.5, 0.1246], ["C", 0.5, 0.8333, 0.1246], ["C", 0.5, 0.3333, 0.1246], ["C", 0.6667, 0.6667, 0.1246], ["C", 0.8333, 0.0, 0.1246], ["C", 0.6667, 0.1667, 0.1246], ["C", 0.8333, 0.5, 0.1246], ["C", 0.0, 0.8333, 0.1246], ["C", 0.0, 0.3333, 0.1246], ["Si", 0.1667, 0.6667, 0.1661], ["Si", 0.3333, 0.0, 0.1661], ["Si", 0.1667, 0.1667, 0.1661], ["Si", 0.3333, 0.5, 0.1661], ["Si", 0.5, 0.8333, 0.1661], ["Si", 0.5, 0.3333, 0.1661], ["Si", 0.6667, 0.6667, 0.1661], ["Si", 0.8333, 0.0, 0.1661], ["Si", 0.6667, 0.1667, 0.1661], ["Si", 0.8333, 0.5, 0.1661], ["Si", 0.0, 0.8333, 0.1661], ["Si", 0.0, 0.3333, 0.1661], ["C", 1.0, 0.5, 0.1798], ["C", 0.1667, 0.8333, 0.1798], ["C", 0.0, 0.0, 0.1798], ["C", 0.1667, 0.3333, 0.1798], ["C", 0.3333, 0.6667, 0.1798], ["C", 0.3333, 0.1667, 0.1798], ["C", 0.5, 0.5, 0.1798], ["C", 0.6667, 0.8333, 0.1798], ["C", 0.5, 1.0, 0.1798], ["C", 0.6667, 0.3333, 0.1798], ["C", 0.8333, 0.6667, 0.1798], ["C", 0.8333, 0.1667, 0.1798], ["Si", 1.0, 0.5, 0.2215], ["Si", 0.1667, 0.8333, 0.2215], ["Si", 0.0, 0.0, 0.2215], ["Si", 0.1667, 0.3333, 0.2215], ["Si", 0.3333, 0.6667, 0.2215], ["Si", 0.3333, 0.1667, 0.2215], ["Si", 0.5, 0.5, 0.2215], ["Si", 0.6667, 0.8333, 0.2215], ["Si", 0.5, 1.0, 0.2215], ["Si", 0.6667, 0.3333, 0.2215], ["Si", 0.8333, 0.6667, 0.2215], ["Si", 0.8333, 0.1667, 0.2215], ["C", 0.1667, 0.6667, 0.2353], ["C", 0.3333, 0.0, 0.2353], ["C", 0.1667, 0.1667, 0.2353], ["C", 0.3333, 0.5, 0.2353], ["C", 0.5, 0.8333, 0.2353], ["C", 0.5, 0.3333, 0.2353], ["C", 0.6667, 0.6667, 0.2353], ["C", 0.8333, 0.0, 0.2353], ["C", 0.6667, 0.1667, 0.2353], ["C", 0.8333, 0.5, 0.2353], ["C", 0.0, 0.8333, 0.2353], ["C", 0.0, 0.3333, 0.2353], ["H", 0.1667, 0.6667, 0.2589], ["H", 0.3333, 0.0, 0.2589], ["H", 0.1667, 0.1667, 0.2589], ["H", 0.3333, 0.5, 0.2589], ["H", 0.5, 0.8333, 0.2589], ["H", 0.5, 0.3333, 0.2589], ["H", 0.6667, 0.6667, 0.2589], ["H", 0.8333, 0.0, 0.2589], ["H", 0.6667, 0.1667, 0.2589], ["H", 0.8333, 0.5, 0.2589], ["H", 0.0, 0.8333, 0.2589], ["H", 0.0, 0.3333, 0.2589], ["O", 0.3541, 0.6827, 0.6372], ["Y", 0.1557, 0.9774, 0.9286], ["O", 0.4934, 0.9712, 0.6388], ["Y", 0.323, 0.5103, 0.6719], ["O", 0.9357, 0.6933, 0.7424], ["Si", 0.9969, 0.6644, 0.6527], ["O", 0.722, 0.7952, 0.8608], ["O", 0.2281, 0.2949, 0.7032], ["O", 0.2514, 0.7595, 0.8517], ["O", 0.5461, 0.9775, 0.8624], ["O", 0.6449, 0.4477, 0.716], ["O", 0.0456, 0.9356, 0.7083], ["Y", 0.9679, 0.4953, 0.7268], ["O", 0.2298, 0.3554, 0.7548], ["O", 0.3471, 0.1755, 0.6393], ["O", 0.1742, 0.4199, 0.8089], ["Y", 0.4544, 0.3227, 0.9303], ["Y", 0.1905, 0.0941, 0.6766], ["O", 0.1976, 0.489, 0.9122], ["O", 0.329, 0.1118, 0.7644], ["O", 0.1659, 0.8283, 0.9627], ["Y", 0.4094, 0.3011, 0.7375], ["N", 0.2537, 0.8866, 0.7975], ["O", 0.4479, 0.2426, 0.8456], ["O", 0.9737, 0.2661, 0.7307], ["Y", 0.9489, 0.2839, 0.8267], ["O", 0.0724, 0.1242, 0.8262], ["O", 0.1574, 0.8033, 0.9018], ["Si", 0.1366, 0.7999, 0.8666], ["O", 0.1064, 0.3222, 0.8658], ["O", 0.1727, 0.9571, 0.8532], ["N", 0.9871, 0.6581, 0.6889], ["O", 0.008, 0.5285, 0.6382], ["O", 0.3994, 0.1896, 0.6982], ["Y", 0.0995, 0.9732, 0.799], ["Si", 0.6475, 0.6001, 0.7247], ["O", 0.3102, 0.1586, 0.964], ["O", 0.4944, 0.4849, 0.9636], ["O", 0.8535, 0.6629, 0.6381], ["Y", 0.4541, 0.7582, 0.7345], ["O", 0.5575, 0.6671, 0.9151], ["Si", 0.9832, 0.1633, 0.6514], ["Y", 0.4937, 0.7508, 0.8737], ["O", 0.6442, 0.8255, 0.9636], ["O", 0.4309, 0.5673, 0.8463], ["O", 0.1864, 0.5113, 0.7103], ["O", 0.6429, 0.8355, 0.638], ["Y", 0.1793, 0.6492, 0.8024], ["O", 0.8093, 0.1394, 0.7938], ["Y", 0.9351, 0.9963, 0.8654], ["Y", 0.7682, 0.6619, 0.8925], ["Y", 0.5513, 0.3489, 0.6683], ["O", 0.959, 0.1112, 0.6845], ["O", 0.8522, 0.1676, 0.9651], ["Y", 0.4, 0.0134, 0.8353], ["O", 0.7775, 0.7395, 0.7058], ["O", 0.5307, 0.0484, 0.7865], ["O", 0.9521, 0.8886, 0.9035], ["Si", 0.8522, 0.7368, 0.7687], ["O", 0.068, 0.545, 0.7644], ["O", 0.6589, 0.1132, 0.9117], ["N", 0.1452, 0.3151, 0.6427], ["O", 0.6924, 0.3633, 0.9631], ["Si", 0.2959, 0.4596, 0.7839], ["N", 0.4409, 0.8312, 0.9204], ["O", 0.4124, 0.4171, 0.7956], ["N", 0.6727, 0.6462, 0.7607], ["O", 0.3629, 0.8901, 0.7413], ["O", 0.8424, 0.1611, 0.6373], ["Si", 0.4983, 0.0094, 0.9274], ["O", 0.8283, 0.1252, 0.8649], ["Si", 0.1446, 0.3542, 0.7244], ["O", 0.8341, 0.6478, 0.9652], ["O", 0.9538, 0.5013, 0.8229], ["Si", 0.5079, 0.7414, 0.9405], ["Si", 0.8746, 0.596, 0.8291], ["O", 0.4847, 0.561, 0.7136], ["Y", 0.6098, 0.6502, 0.8135], ["N", 0.9, 0.7265, 0.8037], ["Si", 0.8413, 0.5099, 0.9507], ["Si", 0.499, 0.8315, 0.6519], ["Y", 0.2945, 0.3325, 0.842], ["Si", 0.1508, 0.3322, 0.8997], ["O", 0.1392, 0.8154, 0.639], ["O", 0.9835, 0.5043, 0.9653], ["O", 0.9313, 0.9161, 0.764], ["Y", 0.1797, 0.6586, 0.9314], ["O", 0.4878, 0.4897, 0.6416], ["O", 0.2711, 0.279, 0.9011], ["O", 0.6919, 0.2622, 0.8603], ["O", 0.0015, 0.0236, 0.6372], ["O", 0.6823, 0.3296, 0.6377], ["O", 0.6652, 0.9532, 0.7493], ["Si", 0.9456, 0.763, 0.709], ["Si", 0.9964, 0.1751, 0.9519], ["O", 0.5948, 0.4107, 0.8921], ["O", 0.5164, 0.0253, 0.9636], ["Si", 0.6595, 0.9985, 0.7848], ["O", 0.8771, 0.5449, 0.9173], ["N", 0.7006, 0.5114, 0.8397], ["Y", 0.8774, 0.0201, 0.7279], ["O", 0.3578, 0.6599, 0.9639], ["O", 0.399, 0.0783, 0.9172], ["O", 0.14, 0.3142, 0.9658], ["O", 0.0019, 0.0287, 0.9636], ["O", 0.3625, 0.6279, 0.7758], ["Si", 0.608, 0.3581, 0.8591], ["O", 0.6111, 0.8577, 0.8049], ["Si", 0.3655, 0.9797, 0.7697], ["O", 0.0097, 0.1935, 0.9169], ["O", 0.4732, 0.7848, 0.6854], ["O", 0.9633, 0.6909, 0.8596], ["Si", 0.6839, 0.1205, 0.8762]]}, "definitions": "The barrier for holes is the channel's valence edge less the insulator's, and that for electrons is the insulator's conduction edge less the channel's. By our own rule, the glass's valence edge passes over one filled level for every 20 anions, which in oxides usually puts it 0.2 to 0.7 eV under the highest, and with nitrogen can put it further. Its conduction edge passes over up to as many empty levels that are spread over fewer than ten atoms.", "run_times": ["r²SCAN and HSE06 on the channel's crystal (8 atoms): 8 s on 16 vCPUs (Intel Xeon).", "melt, quench and vibrations of the glass with PET-MAD, 6 runs (112 atoms): 2,660 to 3,033 s each on 4 vCPUs (AMD EPYC).", "r²SCAN relaxation of the glass in the DFT code, 6 runs (112 atoms): 192 to 630 s each on 16 vCPUs (AMD EPYC, Intel Xeon).", "levels of the glass in the DFT code, once with HSE06 and twice with dielectric-dependent PBE0, 6 runs (112 atoms): 183 to 418 s each on 16 vCPUs (AMD EPYC, Intel Xeon).", "melt and quench of the insulator on the channel with PET-MAD, 10 runs (281 atoms): 940 to 2,729 s each on 16 vCPUs (AMD EPYC, Intel Xeon).", "r²SCAN relaxation of the stack in the DFT code, 10 runs (377 atoms): 200 to 471 s each on 16 vCPUs (AMD EPYC, Intel Xeon)."]}